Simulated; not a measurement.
{"formula": "WMoNiB2", "space_group": "Imm2", "property": "Bader charges", "method": {"name": "r²SCAN, with Bader's analysis of the density", "program": "our DFT code", "known_error": "In our tests on over 100 crystals, our DFT code's and VASP's mean charges of an element differed by 0.01 e in the median, and by about 0.3 e at most, in perchlorates, where our DFT code's match a calculation with all the electrons."}, "notes": ["A Bader charge is not an oxidation state: in a salt it's usually smaller, and in an alloy it also counts how the atoms share the space.", "Our own script averages the atoms' charges, and gives any maximum of the density on a bond between two like atoms of a non-metal or metalloid to those atoms.", "Electrons between the atoms, as in an electride, count as an atom's unless the density has a maximum there.", "The values leave out spin–orbit coupling."], "values": {"mean_charges_e": {"W": 0.91, "Mo": 0.85, "Ni": -0.28, "B": -0.74}, "mean_basin_volumes_Å3": {"W": 12.9, "Mo": 12.2, "Ni": 9.9, "B": 8.0}}, "structure": {"cell": {"a": 3.183, "b": 4.542, "c": 7.07}, "sites": [["W", "2a", 0, 0, 0], ["Mo", "2a", 0, 0, 0.4003], ["Ni", "2b", 0, 0.5, 0.2002], ["B", "4d", 0, 0.2965, 0.7]], "relaxed_in": "r²SCAN", "starting_structure": "a calculated one from the Open Quantum Materials Database"}, "ground_state": {"method": "r²SCAN", "program": "our DFT code", "energy_above_hull_meV_per_atom": 0, "magnetic_order": "none"}, "run_times": {"this_property": ["Our DFT code, r²SCAN single point with Bader charges (5 atoms, 1,728 k-points): 27 s on 4 vCPUs (AMD EPYC)."]}}